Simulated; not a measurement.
{"material": "Im-3m Ta(100) on Fm-3m TiC(100)", "family": "joints between two conductors", "design": {"substrate": "TiC", "film": "Ta", "fit": 1}, "method": "One abrupt interface between two stoichiometric slabs in vacuum, at 0 K, with the film strained to the substrate. Indices are on the axes of each space group's standard setting. Each crystal was relaxed beforehand in r²SCAN+rVV10 in VASP. The learned potential PET-MAD ranked its faces and endings, and with D3 chose the arrangement, and but for magnetic metals and some other magnets set the film's thinning and inner displacements and each slab's far face, which DFT holds as they are. r²SCAN+rVV10 in our DFT code (PAW, 480 eV, dipole correction) relaxed up to 6 Å on each side of the interface, and the same atoms of each slab alone, for up to three pairs of endings. The values are those of the pair with the highest work of separation less the cost of its two cuts, which is the potential's less what the bare slabs gain in DFT.", "check_against_measurements": {"summary": "The works were compared with published values for 30 pairs. The 6 pairs of solid elements, whose values rest on estimated surface energies, were 0.27 J/m² off (root mean square), but the 24 of a metal on a carbide, nitride or boride, mostly measured as liquid drops and then raised by 28% (the median by which the solid metals' calculated surface energies exceed their liquids' measured surface tensions), were 1.3 J/m² too high on average, and their differences hardly beat predicting none (1.15 against 1.26 J/m²). The work functions of 41 faces, nearly all of elements, were 0.31 eV off, and 0.11 eV too low on average. Works between other compounds, and the distance, are unchecked. About a fifth of the library was added after this comparison: most of its magnets, ordered alloys and semimetals, every crystal of over 24 atoms, and those with Pr, Nd or a noble gas.", "properties": {"work of separation": {"bar": "missed, with an error in a change of 1.18 J/m², against a bar of 0.45 and 1.44 for predicting no change", "least_change_taken_as_resolved": "1.45 J/m²"}, "contact potential": {"bar": "missed, with an error in a change of 0.41 eV, against a bar of 0.30 and 0.82 for predicting no change", "least_change_taken_as_resolved": "0.45 eV"}}}, "warnings": ["Nothing tests how far the two crystals would react in time, or whether this interface could be grown. Other faces, endings or oxygen contents can give very different values."], "caution": "Some of these results are doubtful; see the notes after them.", "substrate": {"formula": "TiC", "space_group": "Fm-3m", "lattice_lengths_A": [4.326, 4.326, 4.326], "face": "(100)", "cells_in_the_ending": 1, "outer_planes_before_relaxing": "TiC, TiC at 2.2 Å", "on_the_relaxed_bare_face": "each element's outermost atom lies at a depth of 0.0 Å for C and 0.1 Å for Ti", "bare_work_function_eV": 4.58}, "film": {"formula": "Ta", "space_group": "Im-3m", "lattice_lengths_A": [3.294, 3.294, 3.294], "face": "(100)", "cells_in_the_ending": 1, "outer_planes_before_relaxing": "Ta, Ta at 1.6 Å", "note": "The lattice lengths are the unstrained crystal's, and the bare levels the strained film's.", "bare_work_function_eV": 3.76}, "fit": "4 cells of Ta(100) on 5 of TiC(100), with [010] along [01-3], in 46.8 Å² and 88 atoms; the film is strained by +3.8% and +3.8% in the plane and −5.1% along its normal", "values": {"work_of_separation_J_per_m2": 3.57, "shortest_distance_across_A": 2.2, "contact_potential_eV": -0.82}, "standard_errors": {}, "definitions": {"work_of_separation_J_per_m2": "The energy to part the interface into two relaxed slabs, with the film still strained.", "shortest_distance_across_A": "The shortest distance between an atom of the substrate and one of the film.", "contact_potential_eV": "The film's work function less the substrate's, on the bare faces that join."}, "search": ["the learned potential PET-MAD, with D3's dispersion, relaxed 32 placings, and has a work of separation of 4.25 J/m² for this one", "TiC ends, before relaxing and in one cell of its face, in TiC, TiC at 2.2 Å"], "other_endings": [], "bonding": "shortest distance across 2.20 Å (Ta–C, the film's atom first); contacts within 1.17 times their covalent radii and 0.7 Å of both atoms' shortest: Ta–C 19.2 per nm² at 2.20–2.41 Å, Ta–Ti 10.7 per nm² at 2.69–3.67 Å", "structure": {"cell_A": [[3.059, 6.118, 0.0], [-6.118, 3.059, 0.0], [0.0, 0.0, 35.84]], "symbols": "Ti C Ti C Ti C Ti C Ti C Ti C Ti C Ti C Ti C Ti C Ti C Ti C Ti C Ti C Ti C Ti C Ti C Ti C Ti C Ti C Ti C Ti C Ti C Ti C Ti C Ti C Ti C Ti C Ti C Ti C Ta Ta Ta Ta Ta Ta Ta Ta Ta Ta Ta Ta Ta Ta Ta Ta Ta Ta Ta Ta Ta Ta Ta Ta Ta Ta Ta Ta", "substrate_atoms": 60, "positions_from_the_learned_potential_A": [[-1.53, 4.59, 6.9], [-3.06, 3.06, 6.79], [-3.06, 3.06, 8.98], [-1.53, 4.59, 8.97], [-1.53, 4.59, 11.13], [-3.06, 3.06, 11.12], [-3.06, 3.06, 13.3], [-1.53, 4.58, 13.3], [-1.51, 4.56, 15.45], [-3.06, 3.06, 15.51], [-3.06, 3.06, 17.66], [-1.48, 4.56, 17.69], [-1.53, 7.65, 6.9], [-3.06, 6.12, 6.79], [-3.06, 6.12, 8.98], [-1.53, 7.65, 8.97], [-1.53, 7.65, 11.13], [-3.06, 6.12, 11.12], [-3.04, 6.1, 13.27], [-1.53, 7.65, 13.3], [-1.55, 7.68, 15.45], [-3.06, 6.13, 15.45], [-2.95, 6.09, 17.48], [-1.58, 7.67, 17.71], [-4.59, 4.59, 6.9], [3.06, 6.12, 6.79], [-0.0, 0.0, 8.98], [-4.59, 4.59, 8.97], [-4.59, 4.59, 11.13], [3.06, 6.12, 11.12], [-6.1, 3.08, 13.27], [-4.59, 4.59, 13.3], [-4.56, 4.61, 15.45], [3.04, 6.11, 15.45], [0.02, 0.11, 17.48], [-4.57, 4.64, 17.7], [1.53, 4.59, 6.9], [-0.0, 3.06, 6.79], [-0.0, 3.06, 8.98], [1.53, 4.59, 8.97], [1.53, 4.59, 11.13], [-0.0, 3.06, 11.12], [-0.02, 3.05, 13.27], [1.53, 4.59, 13.29], [1.53, 4.59, 15.29], [0.02, 3.06, 15.45], [-0.02, 2.96, 17.47], [1.5, 4.6, 19.1], [-1.53, 1.53, 6.9], [-0.0, 6.12, 6.79], [-0.0, 6.12, 8.98], [-1.53, 1.53, 8.97], [-1.53, 1.53, 11.13], [-0.0, 6.12, 11.12], [-0.01, 6.14, 13.27], [-1.53, 1.53, 13.3], [-1.56, 1.51, 15.45], [0.0, 6.1, 15.45], [-0.1, 6.14, 17.48], [-1.55, 1.49, 17.7], [-0.79, 3.83, 29.05], [1.51, 4.6, 27.71], [-0.78, 3.84, 26.08], [1.51, 4.6, 24.5], [-0.81, 3.86, 22.95], [1.51, 4.6, 21.46], [-0.76, 4.15, 19.71], [0.74, 6.89, 29.05], [-0.02, 1.54, 27.71], [0.75, 6.9, 26.08], [-0.02, 1.54, 24.5], [0.77, 6.93, 22.95], [-0.02, 1.54, 21.37], [1.07, 6.88, 19.71], [-3.84, 5.36, 29.05], [-1.55, 6.13, 27.71], [-3.84, 5.37, 26.08], [-1.54, 6.13, 24.5], [-3.86, 5.33, 22.95], [-1.55, 6.12, 21.37], [-4.16, 5.38, 19.71], [-2.31, 8.42, 29.05], [-3.08, 3.07, 27.71], [-2.31, 8.43, 26.08], [-3.07, 3.07, 24.5], [-2.28, 8.4, 22.95], [-3.08, 3.07, 21.27], [-2.33, 8.09, 19.71]], "relaxed_positions_A": [[-1.53, 4.59, 6.9], [-3.06, 3.06, 6.79], [-3.06, 3.06, 8.98], [-1.53, 4.59, 8.97], [-1.53, 4.59, 11.13], [-3.06, 3.06, 11.12], [-3.06, 3.06, 13.29], [-1.53, 4.59, 13.3], [-1.52, 4.56, 15.42], [-3.06, 3.06, 15.51], [-3.06, 3.06, 17.66], [-1.47, 4.56, 17.72], [-1.53, 7.65, 6.9], [-3.06, 6.12, 6.79], [-3.06, 6.12, 8.98], [-1.53, 7.65, 8.97], [-1.53, 7.65, 11.13], [-3.06, 6.12, 11.12], [-3.04, 6.11, 13.26], [-1.53, 7.65, 13.3], [-1.55, 7.67, 15.42], [-3.06, 6.13, 15.46], [-2.97, 6.09, 17.5], [-1.59, 7.68, 17.72], [-4.59, 4.59, 6.9], [3.06, 6.12, 6.79], [-0.0, 0.0, 8.98], [-4.59, 4.59, 8.97], [-4.59, 4.59, 11.13], [3.06, 6.12, 11.12], [-6.11, 3.08, 13.26], [-4.59, 4.58, 13.3], [-4.56, 4.6, 15.42], [3.05, 6.12, 15.46], [0.02, 0.1, 17.5], [-4.56, 4.65, 17.72], [1.53, 4.59, 6.9], [-0.0, 3.06, 6.79], [-0.0, 3.06, 8.98], [1.53, 4.59, 8.97], [1.53, 4.59, 11.13], [-0.0, 3.06, 11.12], [-0.01, 3.04, 13.26], [1.53, 4.59, 13.3], [1.53, 4.59, 15.3], [0.01, 3.06, 15.46], [-0.03, 2.97, 17.5], [1.52, 4.59, 19.2], [-1.53, 1.53, 6.9], [-0.0, 6.12, 6.79], [-0.0, 6.12, 8.98], [-1.53, 1.53, 8.97], [-1.53, 1.53, 11.13], [-0.0, 6.12, 11.12], [-0.02, 6.13, 13.26], [-1.53, 1.54, 13.3], [-1.56, 1.52, 15.42], [-0.01, 6.11, 15.46], [-0.09, 6.14, 17.5], [-1.56, 1.47, 17.72], [-0.78, 3.82, 29.07], [1.52, 4.59, 27.73], [-0.77, 3.83, 26.11], [1.52, 4.59, 24.52], [-0.8, 3.84, 23.0], [1.52, 4.59, 21.53], [-0.78, 4.2, 19.77], [0.75, 6.88, 29.07], [-0.01, 1.53, 27.73], [0.76, 6.89, 26.11], [-0.01, 1.53, 24.52], [0.77, 6.92, 23.0], [-0.0, 1.53, 21.49], [1.14, 6.9, 19.77], [-3.84, 5.35, 29.07], [-1.54, 6.12, 27.73], [-3.83, 5.36, 26.11], [-1.54, 6.12, 24.52], [-3.84, 5.33, 23.0], [-1.53, 6.12, 21.49], [-4.21, 5.34, 19.77], [-2.31, 8.41, 29.07], [-3.07, 3.06, 27.73], [-2.3, 8.42, 26.11], [-3.07, 3.06, 24.52], [-2.27, 8.41, 23.0], [-3.06, 3.06, 21.33], [-2.28, 8.03, 19.77]], "largest_force_eV_per_A": 0.006}, "notes_on_the_results": {"warnings": ["The joined cell has rearranged, moving an atom of C in TiC by 1.6 Å, and another search could end elsewhere.", "The crystals have begun to react or mix, and the values include that. These atoms have lost at least half of their shortest bonds to their own crystal, and are bonded to the other: 1 C of TiC (from Ti to Ta)."]}, "run_times": ["structure search with the learned potential PET-MAD and D3 (88 atoms): 129 s on 16 vCPUs (AMD EPYC).", "r²SCAN+rVV10 relaxation of a slab in our DFT code, 3 runs (28 to 88 atoms): 25 to 109 s each on 16 vCPUs (AMD EPYC).", "r²SCAN+rVV10 single point of a slab in our DFT code, 3 runs (28 to 88 atoms): 33 to 146 s each on 16 vCPUs (AMD EPYC)."]}